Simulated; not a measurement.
{"formula": "Sr2CaMoO6", "space_group": "Pmmn", "property": "lattice thermal conductivity", "of": {"temperature_K": 300}, "method": {"name": "harmonic phonons by finite displacements in r²SCAN", "program": "Our DFT code for the forces and phonopy 4.13 for the interpolation, with our own scripts for the force constants and sums", "known_error": "In our tests of r²SCAN, 11 of 136 crystals with a measured structure had an imaginary mode, and in 7 crystals whose lowest mode was at 20i to 73i cm⁻¹, VASP's lay within 9 cm⁻¹ of it."}, "notes": ["The remaining notes are on the crystal's structure and ground state.", "A real form can lie above another if it is made at high pressure or temperature. DFT can also misrank two forms, as r²SCAN puts rutile above anatase, and hcp Co above bcc.", "The gap in r²SCAN is typically 20 to 30% too narrow, by our tests."], "caution": "Some of these results are doubtful; see the notes after them.", "structure": {"origin_choice": 2, "cell": {"a": 5.759, "b": 8.22, "c": 6.008}, "sites": [["Sr", "4e", 0.25, 0.0132, 0.2032], ["Ca", "2a", 0.25, 0.25, 0.7278], ["Mo", "2b", 0.25, 0.75, 0.7586], ["O", "4e", 0.25, 0.5188, 0.7787], ["O", "4f", 0.5058, 0.25, 0.4444], ["O", "4f", 0.5202, 0.25, 0.9977]], "relaxed_in": "r²SCAN", "starting_structure": "a calculated one from the Materials Project"}, "values": {"conductivity_W_per_m_K": null}, "ground_state": {"method": "r²SCAN", "program": "our DFT code", "energy_above_hull_meV_per_atom": 63, "magnetic_order": "none"}, "notes_on_the_results": {"notes": ["No conductivity was calculated, since the Boltzmann equation needs every phonon to be real.", "There are imaginary modes at 8 of the 8 wavevectors that were calculated. The lowest calculated mode is 163i cm⁻¹ at Γ. It has 100% of its kinetic energy on O. O moves furthest. So the crystal would distort at 0 K, unless zero-point motion prevents it. Heat can make such a structure stable, which harmonic phonons can't show.", "The remaining notes are on the crystal's structure and ground state.", "The crystal's relaxation began in space group Pmm2 with 20 atoms in the primitive cell, and ended within 0.03 Å of the higher symmetry of space group Pmmn.", "The crystal lies 63 meV per atom above another structure of this formula, a measured one (COD 1536764) in space group P2_1/c."]}, "run_times": {"this_property": ["Our DFT code, r²SCAN single point (20 atoms, 128 k-points): 38 s on 4 vCPUs (AMD EPYC).", "Our DFT code, r²SCAN single point, 82 runs: from 14 s (20 atoms, 128 k-points) to 77 s (40 atoms, 64 k-points) on 16 vCPUs (AMD EPYC), summing to 53 min.", "Our DFT code, r²SCAN DFPT permittivity and Born charges with their ground state (20 atoms, 72 k-points, further k-points of its own for the field's response): 26 s on 16 vCPUs (AMD EPYC).", "phonopy, phonon spectrum and thermal properties from given force constants (20 atoms): 9 s on 4 vCPUs (Intel Xeon).", "phonopy, phonon density of states from given force constants (20 atoms): 2 s on 4 vCPUs (Intel Xeon).", "Together these used 14 vCPU-hours."]}}